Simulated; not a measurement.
{"formula": "CdSiP2", "space_group": "I-42d", "property": "sound speeds, the Debye temperature, and rough estimates of the thermal conductivity", "method": {"name": "Christoffel's equation for sound, starting from the crystal as relaxed in revPBE+D3", "program": "dft", "run_in": "revPBE+D3", "by_quantity": ["Debye temperature, longitudinal speed of sound, transverse speed of sound: revPBE+D3, from the elastic constants"], "in_general": "The elastic constants, from strained cells in the ground state's own method, give the speeds and the Debye temperature. Cahill's model gives the conductivity of a glass, and Slack's formula a rough one for the crystal, with no scattering calculated and the anharmonicity guessed from Poisson's ratio. In our test on 51 measured crystals, with r²SCAN's elastic constants, Slack's was typically off by a factor of 2.6, either way. The ground state's own program gives the stresses. Our own scripts fit the elastic constants to them, and apply the published formulas."}, "structure": {"cell": {"a": 5.642, "c": 10.307}, "sites": [["Cd", "4a", 0, 0, 0], ["Si", "4b", 0, 0, 0.5], ["P", "8d", 0.2952, 0.25, 0.125]], "relaxed_in": "revPBE+D3", "starting_structure": "a calculated one from the Open Quantum Materials Database"}, "values": {"longitudinal_sound_speed_of_a_polycrystal_in_km/s": 5.77, "shear_sound_speed_of_a_polycrystal_in_km/s": 3.05, "Debye_mean_of_the_sound_speeds_in_km/s": 3.38, "highest_sound_speed_in_any_direction_in_km/s": 6.16, "lowest_sound_speed_in_any_direction_in_km/s": 2.3, "acoustic_impedance_of_a_polycrystal_in_MRayl": 23.6, "Debye_temperature_from_the_elastic_constants_in_K": 368, "least_lattice_thermal_conductivity_at_300_K_by_Cahill's_model_in_W/(m_K)": 0.79, "lattice_thermal_conductivity_at_300_K_by_Slack's_formula_in_W/(m_K)": 5.4}, "notes_on_the_results": {"notes": ["Sound, from the elastic constants by the DFT code's revPBE+D3: in a polycrystal 5.77 km/s lengthwise and 3.05 in shear, from a bulk modulus of 85.5 GPa, a shear modulus of 38.2 GPa and a density of 4.10 g/cm³. Its acoustic impedance is 23.6 MRayl.", "The three waves' speeds in km/s are 5.54, 3.62 and 3.49 along a; 5.06, 3.62 and 3.62 along c. Over all directions they range from 2.30 to 6.16.", "Debye temperature: 368 K, from a mean speed of 3.38 km/s, which is over the single crystal's directions and weights the slowest waves most.", "Cahill's model gives 0.79 W/(m K) at 300 K for the conductivity that its lattice would have as a glass, which is roughly the least that it could have.", "Slack's formula gives 5.4 W/(m K) at 300 K, for 8 atoms in the primitive cell and a Grüneisen parameter of 1.81, which is only guessed from Poisson's ratio, 0.31. No scattering of phonons was calculated."]}, "run_times": {"this_calculation": ["revPBE+D3 relaxation in a fixed cell for the elastic constants, 5 runs (8 atoms, 5×5×5 k-mesh): from 3 s (1 step) to 36 s (5 steps) on 4 vCPUs, summing to 1.7 min."]}}